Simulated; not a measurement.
{"formula": "BaAl4S7", "space_group": "Pmn2_1", "property": "point defect", "of": {"defect": "Mg on Al's site", "site": ["Al", "4b", 0.2479, 0.1848, 0.4179]}, "method": {"name": "HSE06 supercell at one k-point, with the atoms held where r²SCAN left them after a search in PBEsol, and corrected for its size", "program": "VASP 6.6.1, with our DFT code for the band gap and the permittivities, and pydefect 0.10.1 for the correction", "known_error": "Only two deep acceptors' levels were checked, which were 0.06 and 0.13 eV deeper than measured; it binds localised holes less deeply than our study in r²SCAN, by up to 2 eV in the widest gaps."}, "notes": ["This Mg has no valence electron left to give once the defect's charge is −1, so at +1 the further holes are on the host's atoms. Only the nearest neighbours are listed, so longer bonds may be left out.", "The remaining notes are on the crystal's structure and ground state.", "The gap in r²SCAN is typically 20 to 30% too narrow, by our tests."], "caution": "Some of these results are doubtful; see the notes after them.", "structure": {"cell": {"a": 14.908, "b": 6.253, "c": 5.924}, "sites": [["Ba", "2a", 0, 0.1566, 0], ["Al", "4b", 0.1194, 0.6711, 0.4009], ["Al", "4b", 0.2479, 0.1848, 0.4179], ["S", "2a", 0, 0.856, 0.5152], ["S", "4b", 0.1168, 0.3283, 0.5058], ["S", "4b", 0.1193, 0.6939, 0.0232], ["S", "4b", 0.2511, 0.1672, 0.0286]], "relaxed_in": "r²SCAN", "starting_structure": "a measured one from the Crystallography Open Database"}, "values": {"host_band_gap_eV": 4.15, "stable_charges": null, "transition_levels": [{"charges": "+1/0", "above_valence_band_eV": null, "below_conduction_band_eV": null}, {"charges": "0/-1", "above_valence_band_eV": null, "below_conduction_band_eV": null}]}, "ground_state": {"method": "r²SCAN", "program": "our DFT code", "energy_above_hull_meV_per_atom": 0, "magnetic_order": "none"}, "notes_on_the_results": {"notes": ["Charges from +3 to −1 were calculated, in a supercell of 96 atoms whose images lie 12.5 Å apart. There, at one mean-value k-point, away from Γ, VASP relaxed 18 defect structures with PBEsol, and then, with r²SCAN, the best at each charge that the defect held. A relaxation stops, often at its first step in the second functional, once it is predicted to gain under 4 meV more in the first or 8 meV in the second, and that gain is counted. One that runs out of steps may have up to 50 meV left. The size correction (after Kumagai and Oba) uses a static permittivity of 11.4 to 14.5 by axis. Of two sites it is on the one that is lowest at a charge of −1, by 0.21 eV in PBEsol. Its other charges were started only there, and on another site its levels may differ.", "VASP then ran HSE06 on three of the defect's structures and on the perfect cell, with the atoms held. Those are the states that were stable in r²SCAN or might become so, and the hybrid hasn't tested any other charge. The valence-band top is the perfect cell's highest level, moved by r²SCAN's step from its k-point to the true top, and the gap of 4.2 eV is HSE06's by our DFT code.", "As the Fermi level rises through the gap, the defect's charge seems to go from +1 to 0, then −1. (+1/0) isn't settled: at a charge of 0, the study in r²SCAN, with self-interaction taken out, traps its hole, and the hybrid binds it less than that study does, and by under 0.6 eV if at all, on a structure from that study. The charge of +1 may not be stable at all, since the state at a charge of 0 may lie lower. (0/−1) isn't settled: at a charge of 0, the study in r²SCAN, with self-interaction taken out, traps its hole, and the hybrid binds it less than that study does, and by under 0.6 eV if at all, on a structure from that study. Whatever that state's energy, the charges +1 and −1 cross 0.31 eV above the valence-band top and 3.84 eV below the conduction-band bottom, so the acceptor level is at least that deep.", "Counting from the valence-band top, the study from r²SCAN's energies, in the same gap, has (0/−1) at 0.78 eV. That study's energy at a charge of 0 isn't plain r²SCAN's, whose self-interaction tends to spread a carrier. The trapped hole's energy is taken from its orbital, as calculated in the same structure without that carrier.", "At a charge of −1, it has 4 S at 2.36 to 2.47 Å, where Al had 4 S at 2.21 to 2.31 Å. At a charge of +1, it has 4 S at 2.36 to 2.65 Å, where Al had 4 S at 2.21 to 2.31 Å (of which 1 S is now 3.32 Å away), and lies 1.5 Å off the site, and one S atom has moved 0.9 Å towards the defect's site, and two S have formed a bond of 2.10 Å.", "With self-interaction taken out, the study in r²SCAN traps a hole 0.78 eV from the valence-band top, at a charge of 0. Methods can differ by half an eV or more on such a carrier, even on one structure.", "These further numbers aren't settled. A state at a charge of 0 isn't counted, since a carrier is bound less than in r²SCAN with its self-interaction taken out. If it is counted, then by HSE06's own states, at +1, 0 and −1, (+1/0) lies 0.24 eV above the valence-band top, and (0/−1) lies 0.38 eV above the valence-band top.", "No starting structure put a second hole into the first one's distortion, so a state with two may lie lower than any here, which would deepen its level or add one.", "HSE06 often makes so wide a gap too narrow, by a few tenths of an eV or, in the widest, by over 2 eV, so levels may lie further from one edge or both than is given, and one just inside the true gap may be missed."]}, "run_times": {"this_property": ["Our DFT code, r²SCAN single point (24 atoms, 18 k-points): 18 s on 4 vCPUs (AMD EPYC).", "Our DFT code, HSE06 single point with band energies (24 atoms, 12 k-points, bands at 3 k-points): 92 s on 16 vCPUs (AMD EPYC).", "Our DFT code, r²SCAN single point with band energies (24 atoms, 36 k-points, bands at 4 k-points): 26 s on 4 vCPUs (AMD EPYC).", "Our DFT code, r²SCAN DFPT Γ-point phonons, permittivity and Born charges with their ground state (24 atoms, 18 k-points, further k-points of its own for the field's response): 72 s on 16 vCPUs (AMD EPYC).", "Our DFT code, r²SCAN DFPT Γ-point phonons with their ground state (24 atoms, 72 k-points): 2.1 min on 16 vCPUs (AMD EPYC).", "pydefect, finite-size charge corrections, 28 runs: 2 to 7 s each on 4 vCPUs, summing to 92 s.", "Its runs, timed or not, include those on the perfect crystal, and the semilocal search for the defect's structures."]}}